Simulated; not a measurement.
{"property": "capture of carriers at a defect's level", "host": "4H-SiC", "formula": "SiC", "space_group": "P6_3mc", "defect": "P on a site of C next to P on a site of Si", "symbol": "P_C–P_Si", "level": "(+1/0)", "lies_on": "the hexagonal site of C and the quasi-cubic site of Si", "series": ["Capture at the levels of P_C–P_Si in 4H-SiC", "Capture at the (+1/0) level of P_C in 4H-SiC, alone and with a neighbouring defect", "Capture at the (+1/0) level of P_Si in 4H-SiC, alone and with a neighbouring defect"], "method": "Every value is calculated by DFT, and not measured, in our plane-wave PAW DFT code. Each is under its method's name: the screened hybrid HSE06; DD-r²SCAN, which is r²SCAN with a share of 1/ε∞ = 0.151 of unscreened exact exchange; the middle-range hybrid HISS; or plain r²SCAN, whose gap is too narrow. The cell has 160 sites, on r²SCAN's lattice, with a shifted 2×2×2 k-mesh and smooth cutoffs centred on 390 eV (HSE06, DD-r²SCAN, HISS and r²SCAN). Each charge's start came from a search of many sites, shapes and spins in r²SCAN and HSE06, on an earlier build. HSE06 relaxed those starts. To find two states that a downhill path joins, one charge's structure is then given the other charge and relaxed. Each method relaxed both states at those spins, and followed each along the line through the minima, with closed shells kept unpolarised. Lower electronic states were searched for at both minima's structures, and not at the other points. The points take a looser SCF tolerance than the default, which moved a test's energy by under 0.2 meV. Where the carrier leaves its orbital on the defect, the difference of the two curves is extended as a straight line. Levels have Kumagai and Oba's correction (Phys. Rev. B 89, 195205), and count from that method's own band edges. The ions beyond the cell are added, as a second vibration that a point charge displaces, to the relaxation energies, Huang–Rhys factors, light, barriers and cross-sections. Cross-sections follow Alkauskas, Yan and Van de Walle (Phys. Rev. B 90, 075202), on each method's anharmonic curves. All take HSE06's electron–phonon coupling with the bands within 26 meV of the edge, uncorrected for the cell's charge, and a point charge's Sommerfeld factor at HSE06's harmonic mean mass. That analysis is by our own code. There is no spin–orbit coupling, dispersion term, vibrational entropy or narrowing of the gap by vibrations.", "lab_check": {"result": "This kind missed most of the marks that were set before it was compared with measurements. Only its levels passed. The figures are HSE06's, mostly for Si, Ge and GaN, and no gate oxide or silicon nitride was checked.", "levels": "Passed in HSE06 and DD-r²SCAN, and missed in the other two. 55 of 57 were found, and missed by 0.13 eV on average (10% of the gap), and by up to 0.67. DD-r²SCAN's missed by 0.13, HISS's by 0.18 and r²SCAN's by 0.28. Differences within a host missed by 0.14 eV, which is 90% of their mean size, though those over 0.2 eV had the right sign in 93% of pairs. The only three in oxides (Ga₂O₃ and ZnO) were all about 0.4 eV too shallow (34 to 71% of their depth). HSE06's gaps of GaN and AlN are 8% too narrow, and the other hybrids' 5 to 16% too wide. Oxides' gaps may be further off.", "relaxation_energies": "Missed. 20 were too large by 0.17 eV on average (53% of the measured mean), as an offset and not a factor, and the other hybrids' were larger still. In GaN about 0.07 eV of that comes from how the measured ones are defined. Changes within a host were good to 28%, and those over 0.1 eV had the right sign in 96% of pairs. Ten phonon energies were 37% too low, largely as they leave out the ions beyond the cell.", "light": "Missed. All 16 energies were too low, by 0.45 eV on average (17%; DD-r²SCAN's missed by 12% and HISS's by 11%) and by up to 1.3 in ZnO, though changes over 0.2 eV within a host all had the right sign. Ten widths in GaN were within 11% on average, but their order was unreliable.", "cross_sections": "Missed badly. 30 of 44 got a value. The 16 that release under three times their relaxation energy were off by a median factor of 10, and by up to 10⁵. The other 14 were off by a median factor of about 6,000, and by up to 10¹⁰ or more, nearly all too low, as were all 7 at attractive centres.", "barriers": "Missed. The cross-sections' own had a value for only 11, which missed by 0.02 eV on average, or as much as their size. Of the 16 classical barriers on the curves, 8 were under 0.1 eV, and the rest were 0.12 to 2.3 eV. So a high barrier or a small cross-section here doesn't show that the real capture is slow."}, "known_error": "A random sample, of 69 levels of 25 defects, was repeated in HSE06 in a cell about twice as large, at one k-point. In gaps over 2 eV the levels moved by 0.3% of the gap on average, the relaxation energies by 1.5% of their mean and the barriers by 5% of theirs. In narrower gaps those were 1.3%, 7% and 27%, the last mostly in a few cases. Cross-sections typically moved under twofold, but at worst by over 10⁵ (in Ge). By the later, fuller set of those repeats, about one in nine distances between the minima, and one in seven Huang–Rhys factors, moved by 10% or more. Searching 26 crossings in all coordinates changed their barriers by about 20% of their mean, and lowered 5 by over 0.1 eV. In a small cell, VASP's HSE06 repeated 172 sums of the two relaxation energies to 0.3% of their mean in the wider gaps, and to 0.5% in the narrower. In one more it ended in another electronic state, and was 55% higher. A barrier that rests on an extended curve is rough. Searching 61 defects again, with three times the random moves, found a lower state at 7 of their 183 stable charges (4%).", "definitions": "Q is the mass-weighted distance along the straight line from the higher charge's minimum (x = 0) to the lower's (x = 1). A charge's relaxation energy is its energy at the other's structure above its own minimum. Its phonon energy is from the cell's curvature along Q about that minimum, and its Huang–Rhys factor counts the phonons in its relaxation. A barrier on the curves is the least classical energy at which the two states meet, with the carrier at its band's edge. Tunnelling or a crossing off the line can make a real activation energy far lower, and a repulsive centre's field adds to it. Marcus's is (released − λ)²/4λ, for the mean relaxation energy λ, where the two are within twofold. A capture is inverted if it releases more than the final charge's relaxation energy. Light's energies are vertical ones, between the level and that band's edge. They're given where they lie in the gap and both charges keep the carrier on the defect, and don't show that it glows. A width is at half height, for a Gaussian. It takes one vibration along the line for all those in the cell, and so is narrower than they would give wherever soft and stiff ones both take part. A cross-section is for direct capture by many phonons alone, into one final structure, and is the coefficient over √(3kT/m), with the density-of-states mass. It leaves out capture through excited or hydrogen-like states, other vibrations, Auger capture and light, so a real one can be far larger. The carrier is taken to be in its band, though many oxides trap holes by themselves. A host's atom between the sites, with an empty site beside it, has sometimes just swung aside by about 1 Å, with its bonds whole. A small v is a vacancy.", "notes_with_values_in_HSE06_unless_they_name_another_method": ["Some of these results are doubtful; see the notes after them."], "band_gap_eV": {"HSE06": 3.14, "DD-r²SCAN": 3.5, "HISS": 3.68, "r²SCAN": 2.61}, "level_above_valence_band_eV": {"HSE06": 2.46, "DD-r²SCAN": 2.64, "HISS": 2.85, "r²SCAN": 2.09}, "distance_between_the_minima_u½Å": {"HSE06": 1.65, "DD-r²SCAN": 1.58, "HISS": 1.65, "r²SCAN": 1.56}, "longest_move_of_an_atom_Å": {"HSE06": 0.27, "DD-r²SCAN": 0.26, "HISS": 0.27, "r²SCAN": 0.25}, "part_of_each_relaxation_energy_from_ions_beyond_the_cell_eV": 0.09, "states": [{"charge": 1, "net_spin_μB": 1, "structure_in_HSE06": "One P lies on a 4-fold site of C, with 3 Si at 2.16 to 2.17 Å and 1 P at 2.21 Å. One P lies 0.43 Å from a 4-fold site of Si, with 3 C at 1.80 Å and 1 P at 2.21 Å. Those two atoms are 2.21 Å apart.", "relaxation_energy_eV": {"HSE06": 0.83, "DD-r²SCAN": 0.86, "HISS": 0.95, "r²SCAN": 0.77}, "phonon_energy_meV": {"HSE06": 46, "DD-r²SCAN": 50, "HISS": 52, "r²SCAN": 46}, "Huang_Rhys_factor": {"HSE06": 17.0, "DD-r²SCAN": 16.0, "HISS": 17.0, "r²SCAN": 15.0}}, {"charge": 0, "net_spin_μB": 0, "structure_in_HSE06": "One P lies on a 4-fold site of C, with 3 Si at 2.14 to 2.15 Å and 1 P at 2.42 Å. One P lies 0.70 Å from a 4-fold site of Si, with 3 C at 1.81 Å, 1 P at 2.42 Å and 3 Si at 2.52 to 2.53 Å. Those two atoms are 2.42 Å apart.", "relaxation_energy_eV": {"HSE06": 0.59, "DD-r²SCAN": 0.62, "HISS": 0.7, "r²SCAN": 0.5}, "phonon_energy_meV": {"HSE06": 47, "DD-r²SCAN": 49, "HISS": 50, "r²SCAN": 46}, "Huang_Rhys_factor": {"HSE06": 11.0, "DD-r²SCAN": 12.0, "HISS": 13.0, "r²SCAN": 9.8}}], "electron_capture": {"reaction": "P_C–P_Si(+1) + e⁻ → P_C–P_Si(0)", "centre": "attractive", "energy_released_eV": {"HSE06": 0.68, "DD-r²SCAN": 0.86, "HISS": 0.83, "r²SCAN": 0.52}, "barrier_rests_on_an_extended_curve_in": "HSE06, DD-r²SCAN and HISS", "barrier_on_the_curves_eV": {"HSE06": 0.01, "DD-r²SCAN": 0.04, "HISS": 0.01, "r²SCAN": 0.0}, "Marcus's_barrier_eV": {"HSE06": 0.0, "DD-r²SCAN": 0.0, "HISS": 0.0, "r²SCAN": 0.01}, "emitted_light_eV": {"HSE06": 0.1, "DD-r²SCAN": 0.24, "HISS": 0.14}, "absorbed_light_that_frees_the_carrier_eV": {"HSE06": 1.52, "DD-r²SCAN": 1.72, "HISS": 1.79, "r²SCAN": 1.29}, "doubts_on_the_cross_section": "A value over 1.2e-13 cm² passes what s-wave scattering allows at 300 K, so it only shows that the capture is very fast.", "direct_multiphonon_cross_section_at_300_K_cm²": {"HSE06": 2.2e-13, "DD-r²SCAN": 1e-13, "HISS": 1.8e-13, "r²SCAN": 2.5e-13}, "its_range_among_the_hybrids_in_decades": 0.3, "in_HSE06": {"coupling_eV_per_u½Å": 0.07, "coupling_taken_at": "P_C–P_Si(0)", "Sommerfeld_factor_at_300_K": 9.5, "coefficient_at_300_K_cm³_per_s": 4.3e-06, "cross_section_cm²": {"150 K": 4.4e-13, "450 K": 1.4e-13}, "its_activation_energy_near_300_K_eV": -0.03}}, "hole_capture": {"reaction": "P_C–P_Si(0) + h⁺ → P_C–P_Si(+1)", "centre": "neutral", "energy_released_eV": {"HSE06": 2.46, "DD-r²SCAN": 2.64, "HISS": 2.85, "r²SCAN": 2.09}, "barrier_rests_on_an_extended_curve_in": "HSE06, DD-r²SCAN, HISS and r²SCAN", "Marcus's_barrier_eV": {"HSE06": 1.07, "DD-r²SCAN": 1.23, "HISS": 1.24, "r²SCAN": 0.83}, "emitted_light_eV": {"HSE06": 1.62, "DD-r²SCAN": 1.78, "HISS": 1.89, "r²SCAN": 1.32}, "its_width_at_0_K_eV": {"HSE06": 0.51, "DD-r²SCAN": 0.53, "HISS": 0.56, "r²SCAN": 0.51}, "absorbed_light_that_frees_the_carrier_eV": {"HSE06": 3.05, "DD-r²SCAN": 3.26, "HISS": 3.55, "r²SCAN": 2.59}, "doubts_on_the_cross_section": "With the coupling at P_C–P_Si(0) instead, HSE06 gives 1.4e-21 cm².", "direct_multiphonon_cross_section_at_300_K_cm²": {"HSE06": 5.5e-23, "DD-r²SCAN": 7.9e-24, "HISS": 2.3e-24, "r²SCAN": 6.1e-21}, "its_range_among_the_hybrids_in_decades": 1.4, "in_HSE06": {"coupling_eV_per_u½Å": 0.0068, "coupling_taken_at": "P_C–P_Si(+1)", "Sommerfeld_factor_at_300_K": 1.0, "coefficient_at_300_K_cm³_per_s": 5e-16, "cross_section_cm²": {"150 K": 1.9e-23, "450 K": 2.3e-22}, "its_activation_energy_near_300_K_eV": 0.07}}, "agreement_between_methods": {"the_level_lies": {"in the gap's upper half": "HSE06, DD-r²SCAN, HISS and r²SCAN"}, "the_lower_barrier_on_the_curves_is": {"the electron's": "HSE06, DD-r²SCAN, HISS and r²SCAN"}, "the_electron's_capture_is": {"inverted": "HSE06, DD-r²SCAN, HISS and r²SCAN"}, "the_hole's_capture_is": {"inverted": "HSE06, DD-r²SCAN, HISS and r²SCAN"}, "range_of_λ_among_the_hybrids_as_percent_of_its_mean": 15}, "atoms_in_HSE06": {"orbital_that_takes_the_carrier": "By Löwdin's projections at x = 0.5 and one k-point, which can make like atoms differ, it has 28% on P2 (mostly p) and 12% on P1 (mostly p), and 6% on the half of the atoms that is furthest from the defect.", "bonds_and_near_distances_that_change_most_Å_from_+1_to_0": ["Si6–P2 2.762 → 2.528", "Si4–P2 2.754 → 2.523", "Si5–P2 2.761 → 2.535", "P1–P2 2.208 → 2.421", "Si6–C5 1.895 → 1.925", "Si5–C4 1.882 → 1.909"], "columns": "atom | place at x = 0, in Å from the defect's middle | move to x = 1, in Å | moments at x = 0 and 1, in μB | Bader charges likewise", "nearest_atoms": ["P1 | -0.90 0.52 -0.37 | 0.04 -0.03 0.02 | 0.07 0.00 | -1.70 -1.87", "P2 | 0.90 -0.52 0.37 | 0.22 -0.12 0.09 | 0.24 0.00 | 1.88 1.48", "C1 | 0.57 -2.11 -0.41 | -0.01 -0.01 -0.02 | 0.04 0.00 | -2.62 -2.63", "C2 | 2.11 0.56 -0.40 | 0.01 0.02 -0.01 | 0.04 0.00 | -2.62 -2.63", "C3 | 0.56 -0.33 2.13 | -0.01 0.01 0.02 | 0.04 0.00 | -2.63 -2.64", "Si1 | -0.98 2.57 0.30 | -0.01 -0.03 -0.02 | 0.01 0.00 | 2.81 2.80", "Si2 | -2.72 -0.43 0.30 | 0.02 0.03 -0.02 | 0.01 0.00 | 2.81 2.79", "Si3 | -0.99 0.57 -2.54 | -0.01 0.01 0.04 | 0.01 0.00 | 2.80 2.78", "Si4 | 2.12 -2.98 0.24 | 0.00 0.04 0.01 | 0.05 0.00 | 2.86 2.85", "Si5 | 3.65 -0.34 0.24 | -0.03 -0.02 0.01 | 0.05 0.00 | 2.86 2.85", "Si6 | 2.12 -1.23 2.74 | 0.00 0.00 -0.04 | 0.05 0.00 | 2.85 2.84", "C4 | 5.17 0.56 -0.41 | 0.00 -0.01 0.01 | 0.01 0.00 | -2.86 -2.86", "C5 | 2.10 -1.21 4.64 | 0.01 0.00 -0.01 | 0.01 0.00 | -2.86 -2.86"]}, "curves_in_HSE06": {"columns": "x | Q in u½Å | the cell's energy in eV above its own minimum, of P_C–P_Si(+1) | of P_C–P_Si(0). Brackets mark a point that the curve leaves out, as one charge's electrons are changing their state there or before it, and a dash one that wasn't obtained.", "points": ["-1.86 | -3.06 | 2.255 | –", "-1.00 | -1.64 | 0.466 | (1.131)", "-0.44 | -0.72 | 0.123 | (0.827)", "0.00 | 0.00 | 0.000 | 0.498", "0.25 | 0.41 | 0.045 | 0.312", "0.50 | 0.82 | 0.184 | 0.152", "0.75 | 1.24 | 0.418 | 0.041", "1.00 | 1.65 | 0.746 | 0.000", "1.47 | 2.42 | 1.611 | 0.177", "1.85 | 3.05 | 2.520 | 0.627", "2.23 | 3.68 | (3.591) | 1.420", "2.62 | 4.32 | – | 2.615"]}, "host_crystal": {"primitive_cell_Å": ["3.0779 0.0000 0.0000", "-1.5390 2.6655 0.0000", "0.0000 0.0000 10.0772"], "supercell_matrix": [[0, 4, 0], [2, -1, -1], [-5, -2, 0]], "nearest_image_Å": 12.3, "means_over_directions_in_r²SCAN": {"optical_permittivity": 6.64, "static_permittivity": 10.0, "mean_longitudinal_optical_phonon_meV": 121}, "masses_of_one_band_and_valley_in_HSE06": {"electron": {"density_of_states": 0.35, "harmonic_mean": 0.34}, "hole": {"density_of_states": 1.6, "harmonic_mean": 0.68}}}, "notes_on_the_results": {"notes_with_values_in_HSE06_unless_they_name_another_method": ["P_C–P_Si(+1) is never the lowest charge (a negative U), by at least 0.01 eV: +2 and 0 are equal at 2.47 eV from the valence band's edge."]}, "run_times": ["HSE06 relaxation and search for lower electronic states in our DFT code, 3 runs (160 atoms): 20 to 31 s each on one H100.", "HSE06 in our DFT code: both charges' relaxations, the points of both curves, and the searches for lower electronic states (160 atoms): 187 s on one H100.", "HSE06 relaxation of the perfect supercell, and band edges in the primitive cell, in our DFT code (160 atoms): 12 s on one H200.", "HSE06 electron–phonon couplings with the band edges in our DFT code (160 atoms): 98 s on one H100.", "DD-r²SCAN in our DFT code: both charges' relaxations, the points of both curves, and the searches for lower electronic states (160 atoms): 213 s on one H100.", "DD-r²SCAN relaxation of the perfect supercell, and band edges in the primitive cell, in our DFT code (160 atoms): 15 s on one H100.", "HISS in our DFT code: both charges' relaxations, the points of both curves, and the searches for lower electronic states (160 atoms): 228 s on one H100.", "HISS relaxation of the perfect supercell, and band edges in the primitive cell, in our DFT code (160 atoms): 33 s on one H200.", "r²SCAN in our DFT code: both charges' relaxations, the points of both curves, and the searches for lower electronic states (160 atoms): 739 s on 32 vCPUs (AMD EPYC 9755).", "r²SCAN relaxation of the perfect supercell, and band edges in the primitive cell, in our DFT code (160 atoms): 17 s on 32 vCPUs (AMD EPYC)."]}